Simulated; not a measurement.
{"formula": "FrZnI3", "space_group": "Cmc2_1", "property": "lattice thermal conductivity", "of": {"temperature_K": 300}, "method": {"name": "the phonons' Boltzmann equation with three-phonon, four-phonon and isotope scattering, and wave-like tunnelling between branches, on forces from r²SCAN+rVV10", "program": "The DFT code, phono3py 4.13 and FourPhonon 1.3, with our own scripts for the force constants", "known_error": "In our test of r²SCAN near 300 K on 7 crystals with such strongly damped phonons, it was typically a factor of 1.4 from the measured value, and mostly too low."}, "notes": ["The crystal is taken as perfectly ordered, and any mixing of its elements on one kind of site, as in a solid solution, would usually lower the conductivity, and greatly if their masses differ widely.", "The conductivity is a mean over directions, for the perfect lattice as it is at 0 K, whether or not that survives to this temperature.", "The force constants were fitted to the forces in 142 randomly displaced supercells, with Born charges found by perturbation theory with r²SCAN.", "The strongest bonds set the cubic forces' share, which says little of a loosely held atom.", "The carriers' medians are weighted by the heat that each mode carries, and that of the free path needn't be the product of the other two. These medians follow whichever modes still carry the heat, so more scattering can raise them.", "The carriers' speed along a direction is only its part that way, and the figures that name no direction are of the mean.", "Branches are counted from the lowest at each wavevector.", "The phonons' mesh has 990 wavevectors, and a listed mode's share of the heat is that of all its equivalent wavevectors together. The modes nearest Γ also stand for the longer waves that the mesh misses, so their shares, and those of the lowest frequencies, depend on the mesh. The four-phonon rates are sampled at random, so the lifetime and share of a mode that is scattered mostly that way can be far off.", "Tunnelling between branches is in the conductivity, and is left out of the shares of the heat and of the medians.", "An element's sites are numbered in the order in which the structure lists them.", "Fr is taken as one isotope, and the defects that radioactive decay leaves in a real crystal, which lower its conductivity, are left out.", "Wavevectors q are in the reciprocal axes of the conventional cell. After ≡ comes the shortest equivalent one.", "The vibrations are calculated without spin–orbit coupling, which can shift them with such heavy atoms.", "The remaining notes are on the crystal's structure and ground state.", "Nearly all the compounds of Fr from which the hull is built are copies of like elements' compounds, so a missing competing phase is likelier than usual.", "The gap of a halide in r²SCAN+rVV10 is typically 25 to 35% too narrow, by our tests.", "With spin–orbit coupling a gap in r²SCAN+rVV10 is usually too narrow, so it needn't be nearer the real one than the gap without."], "caution": "Some of these results are doubtful; see the notes after them.", "values": {"conductivity_W_per_m_K": 0.24, "conductivity_by_axis_W_per_m_K": {"a": 0.28, "b": 0.14, "c": 0.29}, "isotopically_pure_conductivity_W_per_m_K": 0.24, "conductivity_in_100_nm_grains_W_per_m_K": 0.22, "conductivity_by_axis_within_one_100_nm_grain_W_per_m_K": {"a": 0.26, "b": 0.13, "c": 0.26}, "frequency_below_which_heat_is_carried_in_100_nm_grains_cm-1": {"50%": 20, "90%": 73}, "percent_of_heat_by_the_lowest_three_branches_in_100_nm_grains": 58, "lattice_thermal_diffusivity_mm2_per_s": 0.25, "isochoric_heat_capacity_MJ_per_m3_K": 0.96, "heat_carriers": {"median_free_path_nm": 4.1, "median_speed_km_per_s": 0.96, "median_lifetime_ps": 3.9, "percent_of_heat_capacity_that_carries_half_the_heat": 1.4}, "heat_carriers_along_the_best_direction": {"median_speed_km_per_s": 0.79, "median_lifetime_ps": 3.9, "percent_of_heat_capacity_that_carries_half_the_heat": 0.74}, "heat_carriers_along_the_worst_direction": {"median_speed_km_per_s": 0.67, "median_lifetime_ps": 6.0, "percent_of_heat_capacity_that_carries_half_the_heat": 0.32}, "frequency_below_which_heat_is_carried_cm-1": {"50%": 18, "90%": 69}, "percent_of_heat_by_frequency_cm-1": {"0 to 20": 54, "20 to 40": 23, "40 to 60": 10, "60 to 80": 6, "80 to 100": 0, "100 to 120": 1, "120 to 140": 1, "140 to 160": 1, "over 160": 4}, "percent_of_heat_by_branch": {"1": 21, "2": 21, "3": 20, "4": 3, "5": 3, "6": 2, "7 to 30": 29}, "modes_that_carry_the_most_heat": [{"branch": 3, "at": "q = (0, 1/5, 1/11)", "equivalent_wavevectors": 4, "frequency_cm-1": 11, "speed_km_per_s": 2.1, "lifetime_ps": 20, "percent_of_heat": 3.2}, {"branch": 3, "at": "q = (1/9, 0, 0)", "equivalent_wavevectors": 2, "frequency_cm-1": 11, "speed_km_per_s": 2.3, "lifetime_ps": 25, "percent_of_heat": 2.8}, {"branch": 3, "at": "q = (0, 0, 1/11)", "equivalent_wavevectors": 2, "frequency_cm-1": 11, "speed_km_per_s": 2.4, "lifetime_ps": 22, "percent_of_heat": 2.6}, {"branch": 3, "at": "q = (1/9, 1/5, 1/11)", "equivalent_wavevectors": 8, "frequency_cm-1": 15, "speed_km_per_s": 2.0, "lifetime_ps": 7.3, "percent_of_heat": 1.9}, {"branch": 3, "at": "q = (1/9, 0, 1/11)", "equivalent_wavevectors": 4, "frequency_cm-1": 14, "speed_km_per_s": 2.2, "lifetime_ps": 9.5, "percent_of_heat": 1.6}, {"branch": 2, "at": "q = (1/9, 0, 1/11)", "equivalent_wavevectors": 4, "frequency_cm-1": 9, "speed_km_per_s": 1.4, "lifetime_ps": 22, "percent_of_heat": 1.6}, {"branch": 2, "at": "q = (1/9, 0, 0)", "equivalent_wavevectors": 2, "frequency_cm-1": 6, "speed_km_per_s": 1.3, "lifetime_ps": 38, "percent_of_heat": 1.4}, {"branch": 1, "at": "q = (0, 0, 1/11)", "equivalent_wavevectors": 2, "frequency_cm-1": 3, "speed_km_per_s": 0.7, "lifetime_ps": 130, "percent_of_heat": 1.3}], "heat_capacity_weighted_anharmonic_linewidth_percent_of_frequency": 7.3, "that_linewidth_without_four_phonon_scattering_percent": 4.7, "cubic_forces_at_classical_thermal_displacements_percent_of_harmonic": 27, "four_phonon_percent_of_heat_carrying_phonons_scattering": 25, "tunnelling_percent_of_conductivity": 29}, "structure": {"cell": {"a": 8.424, "b": 14.487, "c": 6.944}, "sites": [["Fr", "4a", 0, 0.1232, 0], ["Zn", "4a", 0, 0.4274, 0.1209], ["I", "4a", 0, 0.4, 0.5019], ["I", "8b", 0.2361, 0.1435, 0.5042]], "relaxed_in": "r²SCAN+rVV10", "starting_structure": "a guess, made by putting other elements into another crystal's structure, with its cell estimated from like compounds, by learned potentials and a fit to DFT's volumes"}, "ground_state": {"method": "r²SCAN+rVV10", "program": "dft", "energy_above_hull_meV_per_atom": 0, "magnetic_order": "none"}, "notes_on_the_results": {"notes": ["The conductivity would be 29% higher without four-phonon scattering, and 1% lower in the relaxation-time approximation.", "Our own correction for the longest sound waves, which phono3py's mesh samples poorly, gives 8% of the conductivity.", "The grains' walls are taken to scatter every phonon. The conductivity in grains includes 0.07 W/(m K) of tunnelling, which was calculated again with the walls' scattering added to the modes' widths. The values by axis within one grain include tunnelling.", "Tunnelling isn't calculated again for the mean values without four-phonon scattering and with one isotope of each element, but is held at 0.07 W/(m K).", "By the fitted force constants, the lowest optical mode at Γ is 23 cm⁻¹, moving the atoms mostly along b, with 58% of its kinetic energy on Fr and 38% on I (32% on I2); and the lowest mode of the waves that double the cell, at the zone-boundary point q = (1, 0, 0) ≡ (0, 1, 0), is 11 cm⁻¹, moving the atoms mostly along c, with 54% of its kinetic energy on I (34% on I2 and 20% on I1), 35% on Fr and 11% on Zn. Under 40 cm⁻¹ the fit can be off by tens of cm⁻¹, and can hide a weak instability. A mode can be low because its atoms are heavy, so these shares needn't show which atom is held most loosely.", "At 300 K its phonons are strongly damped. Heat then also shifts their frequencies, which is left out, and can change the value by a third or more.", "A separate calculation of its harmonic spectrum, by frozen waves, found no imaginary mode at its own wavevectors."]}, "run_times": {"this_property": ["Drawing of randomly displaced supercells: 1 s on 4 vCPUs (Intel Xeon).", "r²SCAN+rVV10 single point, 146 runs: from 34 s (30 atoms, 2×2×2 k-mesh) to 3.6 min (40 atoms, 4 k-points) on 16 vCPUs, summing to 3.9 h.", "r²SCAN DFPT permittivity and Born charges with their ground state (10 atoms, 24 k-points, 360-point k-mesh for the field's response in a reduced basis): 3.8 min on 16 vCPUs (AMD EPYC).", "phono3py and FourPhonon, phonon Boltzmann transport with three-phonon scattering and randomly sampled four-phonon processes, after a fit of force constants to given forces (10 atoms, 990 three-phonon q-points): 3.3 min on 16 vCPUs (AMD EPYC).", "Together these used 64 vCPU-hours."]}}